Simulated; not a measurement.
{"formula": "SrLaZn2", "space_group": "P4/mmm", "property": "magnetic ordering temperature, exchange couplings and magnons", "method": {"name": "r²SCAN linear response, with a classical Monte Carlo", "program": "The DFT code and UppASD 6.0.2"}, "notes": ["The spins are turned slightly, with all the electrons free to relax, and the energy is mapped on E = −Σ J e·e over pairs of unit vectors, so a positive J favours parallel spins.", "The model leaves out anisotropy, which can hold a collinear order against a small gain.", "The Curie–Weiss temperature is much rougher than an ordering temperature, and can have the wrong sign where couplings compete.", "A coupling's neighbours are the number of such pairs that an atom of its first site has, on average."], "caution": "Some of these results are doubtful; see the notes after them.", "values": {"curie_temperature_K": null, "mean_field_temperature_K": null, "curie_weiss_temperature_K": 77, "model_keeps_the_order": false, "magnon_bandwidth_meV": null, "mean_spins_with_what_they_induce_μB": {"La": 0.28}, "chief_couplings": [{"pair": "La–La", "distance_Å": 3.84, "neighbours": 4, "J_meV": 2.93}, {"pair": "La–La", "distance_Å": 5.42, "neighbours": 4, "J_meV": 1.3}, {"pair": "La–La", "distance_Å": 7.67, "neighbours": 4, "J_meV": 0.34}, {"pair": "La–La", "distance_Å": 8.58, "neighbours": 8, "J_meV": 0.34}, {"pair": "La–La", "distance_Å": 9.32, "neighbours": 8, "J_meV": -0.05}]}, "structure": {"cell": {"a": 3.836, "c": 7.584}, "sites": [["Sr", "1a", 0, 0, 0], ["La", "1b", 0, 0, 0.5], ["Zn", "2h", 0.5, 0.5, 0.2738]], "relaxed_in": "r²SCAN", "starting_structure": "a calculated one from the Alexandria database"}, "ground_state": {"method": "r²SCAN", "program": "dft", "energy_above_hull_meV_per_atom": null, "magnetic_order": "ferromagnetic", "kind_of_order_is_decided_in_this_method": false}, "notes_on_the_results": {"notes": ["No d or f shell in it has a moment of over 0.25 μB, so the model takes the atoms with the largest moments for its spins. Such moments needn't act as rigid spins, so its temperatures may be far off.", "In this calculation it is a metal.", "All of one atom's couplings add up to: La +20.0 meV. The model fades them out between 12 and 24 Å, and each sum is of the faded ones, though the chief couplings are given whole.", "Cooled in UppASD, the model ends in another collinear order, 0.34 meV per spin below this order. That gain is 3.3% of the cooled state's energy. In that state the La–La pairs at 9.32 Å that are parallel in this order have a mean cosine of −1.00, and the La–La pairs at 13.24 Å that are parallel in this order have a mean cosine of −1.00.", "In a classical Monte Carlo (UppASD) the cooled state orders at 53 K, against 80 K in mean field. Since that state isn't the collinear order that was calculated, neither of its temperatures is given as a value. Moments this small change their size as they turn, which the model leaves out, so the temperatures may be wrong by a factor of two or more.", "The response is on a k-mesh of 1,183 points, with a smearing of 0.1 eV.", "A metal's distant couplings converge slowly. In our test on 142 metals of up to 16 atoms, by the force theorem, a k-mesh 1.5 times as fine, with the couplings faded out by 36 Å, changed the mean-field temperature by a median 1%. It changed those stiffnesses and magnon speeds that we would give as values by a median 3%, and one in ten by over 14%, and it reversed the order's stability against small turns in 9 of the metals.", "The remaining notes are on the crystal's structure and ground state.", "The energy above the hull isn't given, since it didn't pass our checks.", "The magnetic order is undecided, since a rougher run with opposed spins, which are slight within the atomic spheres, ended near or below parallel spins and wasn't followed up. DFT often gives a metal weak moments that the real one lacks, so this one's may not be real."]}, "run_times": {"this_property": ["r²SCAN single point (4 atoms, 128 k-points, spin-polarised, light settings): 11 s on 4 vCPUs (AMD EPYC).", "r²SCAN single point with exchange couplings (4 atoms, 1,183 k-points, spin-polarised): 16 min on 4 vCPUs (Intel Xeon).", "UppASD, classical Heisenberg Monte Carlo temperature scan with the model's ground state (1 spin and 247 couplings per cell, supercells of some thousands of spins): 7.8 min on 2 vCPUs (AMD EPYC).", "Together these used 79 vCPU-minutes."]}}